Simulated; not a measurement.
{"formula": "Rb2UTaS6", "space_group": "R-3m", "property": "magnetic ground state among collinear orders", "method": {"name": "r²SCAN+rVV10", "program": "dft", "known_error": "On compounds of Ce, Yb and the actinides in our tests, it told rightly whether a magnet has a net moment or is an antiferromagnet in 29 of 41, and gave moments to 30 of 43 that have no magnetic order. Its competing phases and elements may have used any of our builds. Put on one zero, their energies agreed within 0.13 meV per atom in nine of ten, but about one magnetic run in fifty ended in another state."}, "notes": ["The moments are spins alone, and a site's is that within a sphere whose radius is about 0.4 of its atom's shortest bond.", "A label such as Ta2 counts that element's sites, in the structure's order.", "The values with spin–orbit coupling rest on a further run, with no atom moved and the spins started along c. All the others leave it out. A small change in an actinide's spin doesn't show that the coupling matters little.", "A partly filled 5f shell has several states in r²SCAN, and a calculation can end in one that is up to 0.1 eV per atom above the lowest, with another gap and another ranking of the magnetic orders.", "The moments on uranium are the spins alone, without the orbital moment, which opposes the spin and is usually as large or larger. The real moments on uranium, and their order, may be quite different, or they may vanish.", "r²SCAN puts the filled 5f levels of uranium too high and the empty ones too low, so the real gap may be much wider than r²SCAN's."], "caution": "Some of these results are doubtful; see the notes after them.", "values": {"magnetic_order": "antiferromagnetic", "kind_of_order_is_decided_in_this_method": true, "net_moment_μB_per_formula_unit": 0.0, "site_moments_μB": {"U": [1.1, -1.1], "Ta2": [0.05, -0.05], "S1": [0.04, -0.04]}, "with_spin_orbit": {"sizes_of_spin_moments_μB": {"U": 0.97}}, "without_it_on_the_same_k_points": {"sizes_of_spin_moments_μB": {"U": 1.1}}, "list_of_orders": [{"order": "the ground state's order (spins opposed in none of the U–U pairs at 6.42 Å and 1/3 at 6.98 Å)", "energy_meV_per_magnetic_atom": -3.1}, {"order": "spins opposed in none of the U–U pairs at 6.42 Å and all at 6.98 Å", "energy_meV_per_magnetic_atom": -2.3}, {"order": "spins opposed in none of the U–U pairs at 6.42 Å and 2/3 at 6.98 Å", "energy_meV_per_magnetic_atom": -1.3}, {"order": "spins opposed in all of the U–U pairs at 6.42 Å and 1/3 at 6.98 Å", "energy_meV_per_magnetic_atom": -0.2}, {"order": "parallel spins", "energy_meV_per_magnetic_atom": 0}]}, "structure": {"cell": {"a": 7.161, "c": 36.138}, "sites": [["Rb", "6c", 0, 0, 0.1272], ["Rb", "6c", 0, 0, 0.2899], ["U", "6c", 0, 0, 0.4111], ["Ta", "3a", 0, 0, 0], ["Ta", "3b", 0, 0, 0.5], ["S", "18h", 0.1577, 0.8423, 0.459], ["S", "18h", 0.1589, 0.8411, 0.0391]], "relaxed_in": "r²SCAN+rVV10", "starting_structure": "a calculated one from the Alexandria database"}, "ground_state": {"method": "r²SCAN+rVV10", "program": "dft", "energy_above_hull_meV_per_atom": 44}, "notes_on_the_results": {"notes": ["By their coarse meshes of k-points, the list's energies can be several meV off.", "Spins are parallel out to 6.42 Å, and opposed in 1/3 of the U–U pairs at 6.98 Å and in 2/3 at 7.16 Å. The spins form (101) layers 1.1 to 5.0 Å apart, two up and two down. With its spins parallel, the net moment is 1.00 μB per formula unit, which counts the spin outside the spheres too.", "This is the lowest state found from nine collinear starts. The list's distances and energies, per U, are from rougher runs with fewer k-points, on the structure relaxed from parallel spins. With the full k-points, and relaxed only where that promised a gain, this state lies 3.0 meV per U below parallel spins. Relaxing this order promised next to no gain, so its structure is the one to which the parallel start relaxed. The list leaves out further states, from +0.6 up.", "The ground state's band edges weren't searched for again with spin–orbit coupling, so its gap with that may be too wide."]}}